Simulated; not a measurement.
{"formula": "Sc6PtBi2", "space_group": "P-62m", "property": "Bader charges", "method": {"name": "r²SCAN, with Bader's analysis of the density", "program": "our DFT code", "known_error": "In our tests on over 100 crystals, our DFT code's and VASP's mean charges of an element differed by 0.01 e in the median, and by about 0.3 e at most, in perchlorates, where our DFT code's match a calculation with all the electrons."}, "notes": ["A Bader charge is not an oxidation state: in a salt it's usually smaller, and in an alloy it also counts how the atoms share the space.", "Our own script averages the atoms' charges, and gives any maximum of the density on a bond between two like atoms of a non-metal or metalloid to those atoms.", "Electrons between the atoms, as in an electride, count as an atom's unless the density has a maximum there.", "The values leave out spin–orbit coupling.", "The remaining notes are on the crystal's structure and ground state.", "r²SCAN can give a metal moments that are too large, or that the real one lacks, and can choose the wrong order."], "values": {"mean_charges_e": {"Sc": 1.33, "Pt": -3.67, "Bi": -2.17}, "mean_basin_volumes_Å3": {"Sc": 14.2, "Pt": 41.2, "Bi": 42.5}}, "structure": {"cell": {"a": 7.825, "c": 3.982}, "sites": [["Sc", "3f", 0.3911, 0, 0], ["Sc", "3g", 0.7619, 0, 0.5], ["Pt", "1a", 0, 0, 0], ["Bi", "2d", "1/3", "2/3", 0.5]], "relaxed_in": "r²SCAN", "starting_structure": "a calculated one from the Alexandria database"}, "ground_state": {"method": "r²SCAN", "program": "our DFT code", "energy_above_hull_meV_per_atom": 14, "magnetic_order": "ferromagnetic"}, "run_times": {"this_property": ["Our DFT code, r²SCAN single point with Bader charges (9 atoms, 624 k-points, spin-polarised): 42 s on 16 vCPUs (AMD EPYC)."]}}